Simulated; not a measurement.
{"formula": "Y5Te3", "space_group": "P6_3/mcm", "property": "plasma frequency and Fermi velocity", "method": {"name": "r²SCAN+rVV10", "program": "The DFT code and BoltzTraP2 26.3.1", "known_error": "In our tests on 28 metals, its plasma frequencies missed the measured ones by 13% in the median and were mostly too high, most of all in the magnets Fe and FeSn, at 1.7 and 2.6 times the measured."}, "notes": ["BoltzTraP2 interpolated the bands from 704 irreducible k-points. The sums over the Fermi surface are at 300 K, without spin–orbit coupling. The plasma frequency is Drude's, unscreened. All electrons are taken to have one mean free path λ, which isn't calculated. Correlations that make electrons heavier are left out."], "values": {"plasma_frequency_eV": 2.8, "rms_fermi_velocity_1e5_m_per_s": 4.11, "resistivity_times_mean_free_path_1e-16_ohm_m2": 27.8, "lowest_plasma_frequency_eV": 2.25, "highest_plasma_frequency_eV": 3.67, "resistivity_times_mean_free_path_along_best_axis_1e-16_ohm_m2": 17.4, "resistivity_times_mean_free_path_along_worst_axis_1e-16_ohm_m2": 39.7}, "structure": {"cell": {"a": 9.003, "c": 6.13}, "sites": [["Y", "4d", "1/3", "2/3", 0], ["Y", "6g", 0.2568, 0, 0.25], ["Te", "6g", 0.6165, 0, 0.25]], "relaxed_in": "r²SCAN+rVV10", "starting_structure": "a calculated one from the Alexandria database"}, "ground_state": {"method": "r²SCAN+rVV10", "program": "dft", "energy_above_hull_meV_per_atom": 95, "magnetic_order": "none"}, "notes_on_the_results": {"notes": ["The plasma frequency is 2.25 eV in the ab plane and 3.67 along c, with a root mean square of 2.80. On their own k-mesh, these sums have 0.48 states per eV and atom at the Fermi level.", "The resistivity times λ is 39.7 × 10⁻¹⁶ Ω m² in the ab plane and 17.4 along c, with a harmonic mean of 27.8."]}, "run_times": {"this_property": ["r²SCAN+rVV10 single point with band energies, 9 runs (16 atoms, 175 k-points): from 9 s (bands at 60 k-points) to 1.9 min (bands at 704 k-points) on 16 vCPUs, summing to 6.2 min.", "BoltzTraP2, band interpolation and Boltzmann transport, 5 runs (16 atoms): from 3 s (9 bands, 60 irreducible k-points) to 9 s (9 bands, 704 irreducible k-points) on 4 vCPUs (AMD EPYC), summing to 25 s.", "Together these used 1.7 vCPU-hours."]}}